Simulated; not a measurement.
{"formula": "LaRh2Sn4", "space_group": "Pnma", "property": "Mössbauer parameters", "of": {"nucleus": "119Sn"}, "method": {"name": "r²SCAN", "program": "dft", "known_error": "In our tests its isomer shifts missed 27 measured ones by 0.12 mm/s on average, and its splittings were typically a quarter off, and too large for tin(II)."}, "notes": ["The parameters are for atoms at rest. Velocities are for the γ ray of 23.87 keV. The splitting has the sign of eQVzz, for the excited level's tabulated quadrupole moment Q of −132 mb (Stone, IAEA, INDC(NDS)-0833, 2021). A site's number counts its element's sites in the structure's order.", "The isomer shift is against CaSnO₃ or SnO₂, from the density at the nucleus by a straight line that is fitted to the measured shifts of 27 sites. How well it ranks similar crystals hasn't been tested.", "Spin–orbit coupling is left out, which can move the gradients at and beside Sn. In our tests it moved some heavy elements' by next to nothing, and Bi's in Bi₂Se₃ by over half."], "values": {"sites": {"Sn1": {"isomer_shift_mm_per_s": 1.89, "quadrupole_splitting_mm_per_s": 0.75, "Vzz_1e21_V_per_m2": -8.92, "asymmetry": 0.31, "Vzz_axis": "at 17° to its shortest bond (to Rh)"}, "Sn2": {"isomer_shift_mm_per_s": 1.93, "quadrupole_splitting_mm_per_s": -1.23, "Vzz_1e21_V_per_m2": 14.8, "asymmetry": 0.14, "Vzz_axis": "at 46° to its shortest bond (to Rh)"}, "Sn3": {"isomer_shift_mm_per_s": 1.83, "quadrupole_splitting_mm_per_s": -0.63, "Vzz_1e21_V_per_m2": 7.51, "asymmetry": 0.34, "Vzz_axis": "towards a neighbouring Rh"}, "Sn4": {"isomer_shift_mm_per_s": 1.98, "quadrupole_splitting_mm_per_s": -1.36, "Vzz_1e21_V_per_m2": 16.3, "asymmetry": 0.22, "Vzz_axis": "at 89° to its shortest bond (to Rh)"}}, "mean_isomer_shift_mm_per_s": 1.9}, "structure": {"cell": {"a": 18.62, "b": 4.544, "c": 7.204}, "sites": [["La", "4c", 0.1413, 0.25, 0.0002], ["Rh", "4c", 0.2122, 0.25, 0.5149], ["Rh", "4c", 0.4663, 0.25, 0.7525], ["Sn", "4c", 0.0673, 0.25, 0.478], ["Sn", "4c", 0.3039, 0.25, 0.2199], ["Sn", "4c", 0.3183, 0.25, 0.804], ["Sn", "4c", 0.4691, 0.25, 0.3648]], "relaxed_in": "r²SCAN", "starting_structure": "a calculated one from the Materials Project"}, "ground_state": {"method": "r²SCAN", "program": "dft", "energy_above_hull_meV_per_atom": 0, "magnetic_order": "none"}, "notes_on_the_results": {"notes": ["By Löwdin's projections, Sn1's valence shell holds 1.43 s and 2.50 p electrons, of which the p orbital along the axis of Vzz holds 0.88 electrons, and the two across it 0.81 each on average; Sn2's valence shell holds 1.36 s and 2.64 p electrons, of which the p orbital along the axis of Vzz holds 0.79 electrons, and the two across it 0.93 each on average; Sn4's valence shell holds 1.37 s and 2.61 p electrons, of which the p orbital along the axis of Vzz holds 0.77 electrons, and the two across it 0.92 each on average. These counts move charge from anions to cations, so they compare only between sites with like neighbours, and to about 0.03 electron. In our tests an imbalance of under 0.2 electron followed the gradient poorly. In a few test crystals an s electron was worth about +3.6 mm/s of shift, and a p electron −0.4."]}, "run_times": {"this_property": ["r²SCAN single point with electric field gradients, 2 runs (28 atoms): 24 s (100 k-points) and 44 s (160 k-points) on 16 vCPUs (AMD EPYC).", "r²SCAN single point (28 atoms, 140 k-points): 60 s on 16 vCPUs (AMD EPYC).", "Together these used 34 vCPU-minutes."]}}